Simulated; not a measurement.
{"formula": "Rh2IrPt", "space_group": "Pmmm", "property": "Mössbauer parameters", "of": {"nucleus": "193Ir"}, "method": {"name": "r²SCAN", "program": "dft", "known_error": "These runs use's own PAW data, which differ from the ground state's."}, "notes": ["Spin–orbit coupling is left out, which can move the gradients at and beside Ir and Pt. In our tests it moved some heavy elements' by next to nothing, and Bi's in Bi₂Se₃ by over half.", "Where the asymmetry is near 1, the signs and Vzz's axis say little."], "structure": {"cell": {"a": 2.716, "b": 3.838, "c": 5.451}, "sites": [["Rh", "2q", 0, 0, 0.2425], ["Ir", "1f", 0.5, 0.5, 0], ["Pt", "1h", 0.5, 0.5, 0.5]], "relaxed_in": "r²SCAN", "starting_structure": "a calculated one from the Alexandria database"}, "values": {"sites": {"Ir": {"isomer_shift_mm_per_s": 0.42, "quadrupole_splitting_mm_per_s": -0.11, "Vzz_1e21_V_per_m2": -0.62, "asymmetry": 0.9, "Vzz_axis": "along c (towards a neighbouring Pt)"}}}, "ground_state": {"method": "r²SCAN", "program": "dft", "energy_above_hull_meV_per_atom": 19, "magnetic_order": "none"}, "notes_on_the_results": {"notes": ["The parameters are for atoms at rest. Velocities are for the γ ray of 73 keV. The splitting has the sign of eQVzz, for the ground level's tabulated quadrupole moment Q of +751 mb (Stone, IAEA, INDC(NDS)-0833, 2021).", "By Löwdin's projections in the DFT code, Ir's d orbitals hold 7.81 electrons, and dxy + dx²−y² − (dxz + dyz)/2 − dz² is −0.03, with z along the axis of Vzz. These counts move charge from anions to cations, so they compare only between sites with like neighbours, and to about 0.03 electron. A positive imbalance makes Vzz more positive, but uneven p orbitals, which aren't counted, often outweigh it.", "The isomer shift is against Ir metal, from the density at the nucleus by a straight line that is fitted to the measured shifts of 7 sites. So few sites make the known error itself unsure, and five of them are complex ions, which we calculated in salts of our own choice.", "The remaining notes are on the crystal's structure and ground state.", "The crystal lies 19 meV per atom above another structure of this formula, one from our own calculations in space group P4/mmm."]}, "run_times": {"this_property": ["r²SCAN single point with electric field gradients (4 atoms, 17,640 k-points): 57 s on 16 vCPUs (Intel Xeon).", "r²SCAN single point with electric field gradients on a coarser k-mesh as a check (4 atoms, 6,776 k-points): 48 s on 4 vCPUs (Intel Xeon).", "r²SCAN single point (4 atoms, 3,672 k-points): 57 s on 4 vCPUs (Intel Xeon).", "Together these used 22 vCPU-minutes."]}}